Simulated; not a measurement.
{"formula": "MoB", "space_group": "I4_1/amd", "property": "plasma frequency and Fermi velocity", "method": {"name": "r²SCAN", "program": "The DFT code and BoltzTraP2 26.3.1", "known_error": "In our tests on 28 metals, its plasma frequencies missed the measured ones by 13% in the median and were mostly too high, most of all in the magnets Fe and FeSn, at 1.7 and 2.6 times the measured."}, "notes": ["BoltzTraP2 interpolated the bands from 244 irreducible k-points. The sums over the Fermi surface are at 300 K, without spin–orbit coupling. The plasma frequency is Drude's, unscreened. All electrons are taken to have one mean free path λ, which isn't calculated. Correlations that make electrons heavier are left out."], "structure": {"origin_choice": 2, "cell": {"a": 3.115, "c": 16.962}, "sites": [["Mo", "8e", 0, 0.25, 0.0718], ["B", "8e", 0, 0.25, 0.2196]], "relaxed_in": "r²SCAN", "starting_structure": "a measured one from the Crystallography Open Database"}, "values": {"plasma_frequency_eV": 5.56, "rms_fermi_velocity_1e5_m_per_s": 6.32, "resistivity_times_mean_free_path_1e-16_ohm_m2": 10.5, "lowest_plasma_frequency_eV": 4.78, "highest_plasma_frequency_eV": 5.92, "resistivity_times_mean_free_path_along_best_axis_1e-16_ohm_m2": 9.19, "resistivity_times_mean_free_path_along_worst_axis_1e-16_ohm_m2": 14.4}, "ground_state": {"method": "r²SCAN", "program": "dft", "energy_above_hull_meV_per_atom": 0, "magnetic_order": "none"}, "notes_on_the_results": {"notes": ["The plasma frequency is 5.92 eV in the ab plane and 4.78 along c, with a root mean square of 5.56.", "The resistivity times λ is 9.19 × 10⁻¹⁶ Ω m² in the ab plane and 14.4 along c, with a harmonic mean of 10.5."]}, "run_times": {"this_property": ["r²SCAN single point with band energies, 2 runs (8 atoms, 675 k-points): 10 s (bands at 108 k-points) and 25 s (bands at 244 k-points) on 4 vCPUs (Intel Xeon).", "r²SCAN single point with band energies (8 atoms, 675 k-points, bands at 320 k-points): 5 s on 16 vCPUs (AMD EPYC).", "BoltzTraP2, band interpolation and Boltzmann transport, 2 runs (8 atoms, 5 bands): 11 s (108 irreducible k-points) and 11 s (244 irreducible k-points) on 4 vCPUs (AMD EPYC).", "Together these used 5.1 vCPU-minutes."]}}